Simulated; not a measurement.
{"formula": "Pd2Pt3Zn4", "space_group": "P-3m1", "property": "orbital make-up of the electronic states", "method": {"name": "r²SCAN, with Löwdin's projections of the states", "program": "our DFT code", "known_error": "In our tests on 61 crystals, our DFT code and VASP agreed within 0.05 eV on a centre and 1 point on a share nine times in ten, but another choice of orbitals often changes a share by 10 to 60% of itself, and typically moves a centre by 0.1 eV, or by 0.3 for an early metal's d and 0.7 for a metal's p."}, "notes": ["Our DFT code projects the states on free atoms' orbitals, made orthogonal by Löwdin's method, and our own script averages over energy, so counts and shares are approximate.", "A shell's centre is the mean energy of the middle 80% of its filled states, over all its element's atoms, and its marks are the means around their 10% and 90% points. Its count includes its share of the bonds, so a formally empty shell has one too.", "In our tests against measurement (in arXiv:1505.05245 and arXiv:2007.11150), r²SCAN put the d states of Zn and Cd 1.6 to 3.2 eV too high.", "Energies are from the Fermi level, and states are counted down to −12 eV, or −17 for Zn 3d. A shell may have gaps between its marks, so its centre is a mean and needn't be a level. Weight in a distant band can pull a mark far out, and the centre too.", "Densities of states are of both spins, and are converged to about 5%, except beside narrow peaks and in dips. Those at the Fermi level are averaged over about 0.1 eV, so beside a steep edge they take in its tail.", "These states are calculated without spin–orbit coupling, which would split Pt 5d."], "caution": "Some of these results are doubtful; see the notes after them.", "values": {"filled_shells": {"Pd 4d": {"electrons_per_atom": 9.5, "centre_eV": -2.99, "lower_mark_eV": -5.4, "upper_mark_eV": -1.3}, "Pt 5d": {"electrons_per_atom": 9.3, "centre_eV": -3.05, "lower_mark_eV": -5.6, "upper_mark_eV": -1.1}, "Zn 3d": {"electrons_per_atom": 10.0, "centre_eV": -7.26, "lower_mark_eV": -7.7, "upper_mark_eV": -6.2}}, "states_at_the_fermi_level_per_eV_per_atom": 0.24, "mean_states_per_eV_per_atom_in_ranges_from_the_fermi_level": {"−1.5 to 0 eV": 0.68, "−0.3 to 0 eV": 0.32, "0 to 0.3 eV": 0.21, "0 to 1.5 eV": 0.27}, "shares_at_the_fermi_level_percent": {"Pt 5d": 30, "Pd 4d": 16, "Zn 3d": 1, "the rest": 52}, "states_at_the_fermi_level_per_eV_per_atom_of_its_element": {"Pd 4d": 0.18, "Pt 5d": 0.22, "Zn 3d": 0.008}}, "structure": {"cell": {"a": 4.283, "c": 8.068}, "sites": [["Pd", "2d", "1/3", "2/3", 0.2133], ["Pt", "1a", 0, 0, 0], ["Pt", "2d", "1/3", "2/3", 0.5784], ["Zn", "2c", 0, 0, 0.3349], ["Zn", "2d", "1/3", "2/3", 0.8923]], "relaxed_in": "r²SCAN", "starting_structure": "a calculated one from the Alexandria database"}, "ground_state": {"method": "r²SCAN", "program": "our DFT code", "energy_above_hull_meV_per_atom": 44, "magnetic_order": "none"}, "notes_on_the_results": {"notes": ["Within 1.5 eV of the Fermi level the density of states, per eV and atom and averaged over about 0.1 eV, is highest (1.27) at −1.35 eV. Within 1.5 eV of the Fermi level it is lowest (0.21) at +0.15 eV.", "The rest of the states lies in shells that aren't named, such as most elements' outer s, or in no orbital, as between the atoms. At the Fermi level it is so large that the named shells are a poor description. Most metals' empty p shells aren't projected on, so their neighbours' counts and shares take in part of that weight."]}, "run_times": {"this_property": ["Our DFT code, r²SCAN single point with density of states (9 atoms, 500 k-points, 2,592-point k-mesh for the density of states): 20 s on 16 vCPUs (AMD EPYC)."]}}